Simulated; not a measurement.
{"formula": "Ag2NiGaF8", "space_group": "P2/m", "property": "infrared spectrum", "method": {"name": "PBEsol+U (U = 5 eV on Ag and 6.2 eV on Ni), from the harmonic vibrations at Γ and the Born charges", "program": "dft", "known_error": "In our tests of r²SCAN on 200 measured infrared and Raman lines of 41 crystals, half of the frequencies were within 1.6% and nine in ten within 7%, soft ones worst, but no intensity was compared with a measurement; none of those tests was on a magnet or was in PBEsol+U."}, "notes": ["By symmetry, the optical modes are 8Ag + 7Bg, seen in Raman spectra alone; and 7Au + 11Bu, seen in infrared spectra alone.", "Only a few kinds of bond are examined in naming a mode's motion, so it may also stretch others.", "The lines are at their harmonic, transverse frequencies, and a negative one is imaginary. Stability away from Γ wasn't calculated. Intensities are areas, averaged over directions and for a mole of the formula as it's written. A relative one has the largest as 100, and is null where symmetry forbids the line. Brackets give the direction of the field that is absorbed. Only the main shares of the kinetic energy are given.", "The remaining notes are on the crystal's structure and ground state.", "r²SCAN+U can choose the wrong magnetic order, or give one to a crystal that really has none."], "caution": "Some of these results are doubtful; see the notes after them.", "values": {"infrared_active_lines": 18, "strongest_line_cm-1": null}, "structure": {"cell": {"a": 5.093, "b": 6.25, "c": 5.068, "beta": 94.18}, "sites": [["Ag", "2i", 0, 0.2571, 0], ["Ni", "1g", 0.5, 0, 0.5], ["Ga", "1h", 0.5, 0.5, 0.5], ["F", "2m", 0.1861, 0, 0.2472], ["F", "2n", 0.1875, 0.5, 0.2772], ["F", "4o", 0.3668, 0.2668, 0.6953]], "relaxed_in": "r²SCAN+U (U = 2.4 eV on Ni)", "starting_structure": "a calculated one from the Alexandria database"}, "ground_state": {"method": "r²SCAN+U", "program": "dft", "energy_above_hull_meV_per_atom": 55, "magnetic_order": "ferromagnetic"}, "notes_on_the_results": {"notes": ["In r²SCAN+U the gap is under 0.3 eV, so the crystal was relaxed again in PBEsol+U, with a U of 5 eV on Ag and 6.2 eV on Ni. These results are for that crystal, and the structure that is given is the one from which it began. The new cell is 1.5% larger, and its gap on the k-mesh is 0.12 eV. In PBEsol+U the least direct gap is only 0.24 eV, under our limit of 0.3 eV, below which the response to a field may not be converged. So the spectrum's numbers are only as calculated, and the instability is unsure too. None but the number of lines counts as a value.", "The mode at 308i cm⁻¹ would give the strongest line if its frequency were real.", "The Born charges, as means over directions and each element's atoms, are 1.36 for Ag, 2.26 for Ni, 3.57 for Ga and −1.07 for F. A line's dipole needn't follow from the mean Born charges, since their principal values run from 0.66 to 1.93 for Ag, from 1.55 to 2.63 for Ni, from 2.51 to 4.22 for Ga and from −5.87 to 4.90 for F.", "An imaginary frequency means that in PBEsol+U the crystal would distort along that vibration. Moving the atoms along the vibration at 308i cm⁻¹ would lower the space group to P2.", "The remaining notes are on the crystal's structure and ground state.", "The crystal has moments on Ag, which has no U, and in our tests on such compounds so narrow a gap in r²SCAN+U was typically a seventh of HSE06's."]}, "run_times": {"this_property": ["PBEsol+U single point, 5 runs (12 atoms, spin-polarised): from 6 s (36 k-points, light settings) to 37 s (256 k-points) on 4 vCPUs (AMD EPYC), summing to 72 s.", "PBEsol+U search for the lowest filling of the orbitals, 2 runs (12 atoms, 20 k-points, spin-polarised, light settings): 8 to 14 s each on 4 vCPUs (AMD EPYC).", "PBEsol+U relaxation, 2 runs (12 atoms, spin-polarised): 12 s (224 k-points, 2 steps) and 19 s (120 k-points, 8 steps) on 16 vCPUs (AMD EPYC).", "PBEsol+U single point with band energies, 2 runs (12 atoms, 224 k-points, spin-polarised): 15 s (bands at 73 k-points) and 19 s (bands at 225 k-points) on 16 vCPUs (AMD EPYC).", "PBEsol+U DFPT Γ-point phonons, permittivity and Born charges with their ground state (12 atoms, 224 k-points, further k-points of its own for the field's response, spin-polarised): 2.2 min on 16 vCPUs (AMD EPYC).", "Together these used 58 vCPU-minutes."]}}